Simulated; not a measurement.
{"formula": "CsSm2Ag3Te5", "space_group": "Cmcm", "property": "orbital make-up of the electronic states", "method": {"name": "r²SCAN+rVV10, with Löwdin's projections of the states", "program": "our DFT code", "known_error": "In our tests on 61 crystals, our DFT code and VASP agreed within 0.05 eV on a centre and 1 point on a share nine times in ten, but another choice of orbitals often changes a share by 10 to 60% of itself, and typically moves a centre by 0.1 eV, or by 0.3 for an early metal's d and 0.7 for a metal's p."}, "notes": ["Our DFT code projects the states on free atoms' orbitals, made orthogonal by Löwdin's method, and our own script averages over energy, so counts and shares are approximate.", "A shell's centre is the mean energy of the middle 80% of its filled states, over all its element's atoms, and its marks are the means around their 10% and 90% points. Its count includes its share of the bonds, so a formally empty shell has one too.", "Energies are from the valence-band top, and states are counted down to −12 eV, or −17 for Cs 5p, Sm 5d, Te 5s and Te 5p. A shell may have gaps between its marks, so its centre is a mean and needn't be a level. Weight in a distant band can pull a mark far out, and the centre too.", "The shares of the highest filled and the lowest empty state are means over any states that are degenerate with them. Those within 0.3 eV can differ, since a flatter band nearby can outweigh that state.", "The rest of the states lies in shells that aren't named, such as most elements' outer s, or in no orbital, as between the atoms. Most metals' empty p shells aren't projected on, so their neighbours' counts and shares take in part of that weight.", "The empty d shell of Cs isn't projected on, so the other atoms' shares take in part of that weight.", "The d shell of Sm is wide enough to take in part of the neighbours' states, so its weight in the filled states can be too high.", "These states are calculated without spin–orbit coupling, which would split Cs 5p and Te 5p.", "The remaining notes are on the crystal's structure and ground state.", "Sm is calculated as trivalent, with its 4f electrons held in the core, so their moment and levels are left out. Its PAW file is pslibrary's, regenerated with an added f projector that was set by agreement with VASP.", "Sm's empty 4f level may really lie below the conduction band, and narrow the gap.", "r²SCAN+rVV10 puts Cu's and Ag's filled d levels too high, so such a compound's gap is typically 0.6 to 1.1 eV too narrow, and can close.", "With spin–orbit coupling a gap in r²SCAN+rVV10 is usually too narrow, so it needn't be nearer the real one than the gap without.", "The ground state's values with spin–orbit coupling are our DFT code's without it, plus the changes that VASP finds in r²SCAN, since our DFT code can't add it with our PAW files that hold 4f electrons in the core."], "caution": "The crystal's structure or ground state is in some doubt; see the notes after the results.", "structure": {"cell": {"a": 4.576, "b": 16.157, "c": 18.693}, "sites": [["Cs", "4c", 0, 0.058, 0.25], ["Ag", "4c", 0, 0.3405, 0.25], ["Ag", "8f", 0, 0.4153, 0.5295], ["Sm", "8f", 0, 0.1912, 0.5937], ["Te", "4c", 0, 0.7442, 0.25], ["Te", "8f", 0, 0.1736, 0.0727], ["Te", "8f", 0, 0.4395, 0.1204]], "relaxed_in": "r²SCAN+rVV10", "starting_structure": "a measured one from the Crystallography Open Database"}, "values": {"filled_shells": {"Cs 5p": {"electrons_per_atom": 6.0, "centre_eV": -8.7, "lower_mark_eV": -8.9, "upper_mark_eV": -8.5}, "Ag 4d": {"electrons_per_atom": 9.9, "centre_eV": -4.33, "lower_mark_eV": -5.0, "upper_mark_eV": -2.7}, "Sm 5d": {"electrons_per_atom": 2.0, "centre_eV": null, "lower_mark_eV": null, "upper_mark_eV": -1.3}, "Te 5s": {"electrons_per_atom": 1.8, "centre_eV": -11.07, "lower_mark_eV": -11.4, "upper_mark_eV": -8.8}, "Te 5p": {"electrons_per_atom": 4.7, "centre_eV": -2.45, "lower_mark_eV": -4.7, "upper_mark_eV": -0.9}}, "shares_within_0.3_eV_of_the_valence_band_top_percent": {"Te 5p": 81, "Ag 4d": 13, "Sm 5d": 4, "the rest": 3}, "shares_within_0.3_eV_of_the_conduction_band_bottom_percent": {"Sm 5d": 70, "Te 5p": 11, "Ag 4d": 2, "Te 5s": 2, "the rest": 15}, "shares_of_the_highest_filled_state_percent": {"Te 5p": 85, "Ag 4d": 13, "Sm 5d": 1, "the rest": 2}, "shares_of_the_lowest_empty_state_percent": {"Sm 5d": 64, "Te 5p": 9, "Te 5s": 3, "Ag 4d": 3, "the rest": 21}}, "ground_state": {"method": "r²SCAN+rVV10", "program": "our DFT code", "energy_above_hull_meV_per_atom": 0, "magnetic_order_without_4f_moments": "none"}, "notes_on_the_results": {"notes": ["Part of Sm 5d lies far down, among the s bands, which pull its lower mark down to −8.8 eV, and can pull its centre too, which comes out at −2.91 eV, so neither is given as a value.", "The highest energy at which Cs 5p holds most of the states is −8.57 eV, and the next band begins 3.25 eV above that.", "The remaining notes are on the crystal's structure and ground state.", "The ground state's band edges weren't searched for again with spin–orbit coupling, so its gap with that may be too wide."]}, "run_times": {"this_property": ["Our DFT code, r²SCAN+rVV10 single point with density of states (22 atoms, 108 k-points, 507-point k-mesh for the density of states): 2.0 min on 16 vCPUs (AMD EPYC)."]}}